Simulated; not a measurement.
{"formula": "Ba2AuIn4Ga3", "space_group": "P-4m2", "property": "relaxed structure and formation energy", "method": {"name": "r²SCAN", "program": "dft", "known_error": "On alloys and other crystals with few anions or none in our tests, it missed measured formation enthalpies by 0.05 eV per atom and volumes by 1.5% on average. Its competing phases and elements may have used any of our builds. Put on one zero, their energies agreed within 0.13 meV per atom in nine of ten, but about one magnetic run in fifty ended in another state."}, "notes": ["A learned potential took the relaxation's first steps, and DFT finished it. No distortion of lower symmetry was looked for, except any that an order of spins or orbitals brings, so the crystal may be unstable against one.", "The values with spin–orbit coupling rest on a further run, with no atom moved. All the others leave it out.", "The hull is built from a list of measured and predicted phases of these elements, in the same method. Most of those were relaxed by a learned potential and then loosely by DFT, which in a few left the potential's cell as it was.", "In our tests the cohesive energies of 22 transition metals missed by 0.4 eV per atom on average, and a compound carries its elements' errors in proportion.", "The states at the Fermi level are averaged over about 0.1 eV.", "A label such as In1 counts that element's sites, in the structure's order.", "The formation energy is relative to bcc Ba, fcc Au, tetragonal In and α-Ga.", "Our list of phases has no other structure of this formula, so none was compared."], "structure": {"cell": {"a": 4.784, "c": 11.483}, "sites": [["Ba", "2g", 0, 0.5, 0.2438], ["Au", "1a", 0, 0, 0], ["In", "1c", 0.5, 0.5, 0.5], ["In", "1d", 0, 0, 0.5], ["In", "2g", 0, 0.5, 0.8754], ["Ga", "1b", 0.5, 0.5, 0], ["Ga", "2g", 0, 0.5, 0.6369]], "relaxed_in": "r²SCAN", "before_relaxation": {"source": "a calculated one from the Alexandria database", "space_group": "P-4m2", "cell": {"a": 4.863, "c": 11.495}, "sites": [["Ba", "2g", 0, 0.5, 0.2433], ["Au", "1a", 0, 0, 0], ["In", "1c", 0.5, 0.5, 0.5], ["In", "1d", 0, 0, 0.5], ["In", "2g", 0, 0.5, 0.8758], ["Ga", "1b", 0.5, 0.5, 0], ["Ga", "2g", 0, 0.5, 0.6361]]}}, "values": {"formation_energy_eV_per_atom": -0.521, "energy_above_hull_meV_per_atom": 45, "cohesive_energy_eV_per_atom": 3.08, "band_gap_eV": 0.0, "states_at_fermi_level_per_eV_per_atom": 0.36, "unenhanced_sommerfeld_coefficient_mJ_per_K2_per_mol_of_atoms": 0.84, "density_g_per_cm3": 7.21, "volume_Å3_per_atom": 26.28, "magnetic_order": "none", "formation_energy_with_spin_orbit_eV_per_atom": -0.524, "band_gap_with_spin_orbit_eV": 0.0, "states_at_fermi_level_with_spin_orbit_per_eV_per_atom": 0.36, "dimensions_of_bonding": 3, "is_polar": false, "nearest_neighbours_Å": {"In–Ga": 2.74, "Au–In": 2.79, "Ba–In": 3.65}, "neighbours": {"Ba": "8 In (4 at 3.65 and 4 at 3.79 Å), 6 Ga (4 at 3.65 and 2 at 3.68 Å) and 2 Au at 3.68 Å", "Au": "4 In at 2.79 Å, 4 Ga at 3.38 Å and 4 Ba at 3.68 Å", "In1 and In2": "4 Ga at 2.86 Å, 4 In at 3.38 Å and 4 Ba at 3.79 Å [distorted cuboctahedron]", "In3": "3 Ga (1 at 2.74 and 2 at 2.79 Å), 2 Au at 2.79 Å and 4 Ba at 3.65 Å", "Ga1": "4 In at 2.79 Å, 4 Au at 3.38 Å and 4 Ba at 3.68 Å [distorted cuboctahedron]", "Ga2": "5 In (1 at 2.74 and 4 at 2.86 Å) and 4 Ba at 3.65 Å"}, "lowest_mixture_of_other_formulas": [{"formula": "BaAuIn2Ga", "space_group": "I4mm", "share_of_atoms": 0.5, "formation_energy_eV_per_atom": -0.621, "structure_is_by_analogy": true}, {"formula": "BaGa4", "space_group": "I4/mmm", "share_of_atoms": 0.25, "formation_energy_eV_per_atom": -0.509, "structure_is_from": "the Materials Project"}, {"formula": "BaIn4", "space_group": "I4/mmm", "share_of_atoms": 0.25, "formation_energy_eV_per_atom": -0.513, "structure_is_from": "the Materials Project"}], "energy_above_that_mixture_meV_per_atom": 45}, "notes_on_the_results": {"notes": ["No moments survive from a start with parallel spins."]}, "run_times": {"relaxation_and_ground_state": ["The learned potential PET-MAD, first guess at the structure, which DFT may not use (10 atoms): 16 s on 4 vCPUs (AMD EPYC).", "r²SCAN single point, 4 runs (10 atoms): from 12 s (128 k-points, light settings) to 23 s (384 k-points) on 4 vCPUs (AMD EPYC), summing to 74 s.", "r²SCAN relaxation (10 atoms, 144 k-points, 5 steps): 13 s on 16 vCPUs (AMD EPYC).", "r²SCAN single point with band energies (10 atoms, 192 k-points, bands at 104 k-points): 14 s on 16 vCPUs (AMD EPYC).", "r²SCAN single point with density of states (10 atoms, 72 k-points, 576-point k-mesh for the density of states): 35 s on 4 vCPUs (AMD EPYC).", "r²SCAN+SOC single point with density of states (10 atoms, 72 k-points, 576-point k-mesh for the density of states): 32 s on 16 vCPUs (AMD EPYC).", "Together these used 24 vCPU-minutes."]}}